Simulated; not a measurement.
{"formula": "ZnTe", "space_group": "F-43m", "property": "point defect", "of": {"defect": "interstitial Mo"}, "method": {"name": "DD-RSH-CAM supercell at one k-point, with the atoms relaxed from where r²SCAN+rVV10 left them after a search in PBEsol, and corrected for its size, with r²SCAN+rVV10's changes of energy in a larger supercell of 128 atoms", "program": "VASP 6.6.1, with our DFT code for the band gap and the permittivities, and pydefect 0.10.1 for the correction", "known_error": "Only four levels of V to Ni in semiconductors were checked, which were 0.5 eV from measured ones on average and up to 1.2; those tests had no larger supercell, no relaxation in the hybrid and no 4d or 5d guest. This method failed a later check on impurities of many sorts, though it would have passed without the cases in Ge. It missed 6 of 24 measured levels, and we allowed at most a fifth. With each missed one put at a band edge, it was off by 19% of the gap on average, and a guess of mid-gap by 28%. That leaves out 82 more, which it hadn't settled or hadn't been run for. Of the 17 in hosts other than Ge it missed 3, and was off by 14%, against that guess's 25%."}, "notes": ["Charges from +4 to −4 were calculated, in a supercell of 54 atoms whose images lie 12.9 Å apart. There, at one mean-value k-point, away from Γ, VASP relaxed 36 defect structures with PBEsol, and then, with r²SCAN+rVV10, the best at each charge that the defect held. A relaxation stops, often at its first step in the second functional, once it is predicted to gain under 4 meV more in the first or 8 meV in the second, and that gain is counted. One that runs out of steps may have up to 50 meV left. The size correction (after Kumagai and Oba) uses a static permittivity of 10.3.", "Each charge's spin was chosen at a k-point that splits degenerate levels, and in PBEsol unless another came close there, so a higher one may be the true one. Only its likeliest places were calculated, so a lower one may have been missed. Only the nearest neighbours are listed, so longer bonds may be left out.", "The remaining notes are on the crystal's structure and ground state.", "The gap in r²SCAN+rVV10 is typically 20 to 30% too narrow, by our tests.", "With spin–orbit coupling a gap in r²SCAN+rVV10 is usually too narrow, so it needn't be nearer the real one than the gap without."], "caution": "Some of these results are doubtful; see the notes after them.", "structure": {"cell": {"a": 6.082}, "sites": [["Zn", "4a", 0, 0, 0], ["Te", "4c", 0.25, 0.25, 0.25]], "relaxed_in": "r²SCAN+rVV10", "starting_structure": "a measured one from the Crystallography Open Database"}, "values": {"host_band_gap_eV": 2.8, "stable_charges": [3, 2, 1, 0], "transition_levels": [{"charges": "+3/+2", "above_valence_band_eV": 0.43, "below_conduction_band_eV": 2.37}, {"charges": "+2/+1", "above_valence_band_eV": 1.06, "below_conduction_band_eV": 1.75}, {"charges": "+1/0", "above_valence_band_eV": 1.72, "below_conduction_band_eV": 1.08}], "capture_of_a_carrier": {"charge_before": 0, "captures": "hole", "zero_phonon_line_eV": 1.72, "relaxation_energy_eV": 0.22, "mean_phonon_energy_meV": 19, "huang_rhys_factor": 11.6, "classical_barrier_to_nonradiative_capture_eV": 2.53, "emission_peak_if_radiative_eV": 1.5, "emission_width_at_300_K_eV": 0.26}}, "ground_state": {"method": "r²SCAN+rVV10", "program": "our DFT code", "energy_above_hull_meV_per_atom": 0, "magnetic_order": "none"}, "notes_on_the_results": {"notes": ["VASP then relaxed the perfect cell and ten of the defect's structures in DD-RSH-CAM, on the same lattice but without dispersion forces. The perfect cell's atoms hardly moved. The valence-band top is the perfect cell's highest level, moved by r²SCAN's step from its k-point to the true top, and the gap of 2.8 eV is DD-RSH-CAM's by our DFT code. These values leave out spin–orbit coupling, which narrows the ground state's gap by 0.28 eV. DD-RSH-CAM's share of exact exchange falls from 100% at short range to 13% at long range, which is the inverse of the crystal's electronic permittivity, and is half way between at 0.4 Å.", "With r²SCAN+rVV10, VASP also relaxed the states that are stable or nearly so in a larger supercell, of 128 atoms whose images lie 17.2 Å apart, and corrected them likewise. That changed their energies by −0.07 eV at +3, −0.01 eV at +2, +0.02 eV at +1, 0.00 eV at 0 and −0.02 eV at −1. DD-RSH-CAM wasn't run in that cell, and its energies at those charges are given the same changes.", "As the Fermi level rises through the gap, the defect's charge goes from +3 to +2, then +1, then 0. (+3/+2) lies 0.43 eV above the valence-band top and 2.37 eV below the conduction-band bottom. (+2/+1) lies 1.06 eV above the valence-band top and 1.75 eV below the conduction-band bottom. (+1/0) lies 1.72 eV above the valence-band top and 1.08 eV below the conduction-band bottom. No negative state was found to be stable in the gap (though the crossing (0/−1) lies only 0.31 eV inside the conduction band).", "Counting from the valence-band top, the study from r²SCAN+rVV10's energies, in HSE06's gap of 2.3 eV, has (+3/+2) at 0.15 eV; (+2/+1) at 0.69 eV; (+1/0) at 1.29 eV. That puts (+3/+2) 2.17 eV, (+2/+1) 1.63 eV and (+1/0) 1.03 eV below HSE06's conduction-band bottom.", "At a charge of +3, with three unpaired electrons and 96% of the atoms' spin on one Mo, it has 4 Zn at 2.91 Å and 6 Te at 2.96 Å. At a charge of +2, with two unpaired electrons and 92% of the atoms' spin on one Mo, it has 4 Zn at 2.73 to 2.91 Å and 6 Te at 2.96 to 3.03 Å. At a charge of +1, with one unpaired electron and 90% of the atoms' spin on one Mo, it has 4 Zn at 2.69 to 2.88 Å and 6 Te at 2.95 to 3.03 Å. At a charge of 0, it has 4 Zn at 2.68 to 2.73 Å and 6 Te at 3.03 Å.", "At a charge of −2 it can rearrange, but the best such structure that was found misses being stable by 0.59 eV where it comes nearest: it has 4 Zn at 2.46 to 2.63 Å and 4 Te at 2.72 to 2.91 Å, and 2 Zn atoms have moved 1.6 to 1.8 Å off their sites.", "The defect's own relaxation in DD-RSH-CAM gained 0.04 eV at +4, 0.07 eV at +3, 0.06 eV at +2, 0.04 eV at +1, 0.03 eV at 0, 0.05 eV at −1, 0.07 eV at −2, 0.05 eV at −3 and 0.06 eV at −4.", "At a charge of 0 the defect can capture a hole from the valence-band top, which frees 1.72 eV. The atoms then move, by 3.1 amu^½ Å in mass-weighted distance, and give 0.22 eV to phonons, so the emission peaks at 1.50 eV. Of that relaxation, 0.07 eV is the correction for the cell's size, mostly for the ions' polarisation beyond it. The motion and its forces are only those within the cell. By the forces that set off that motion, the phonons' mean energy is 19 meV, and so the Huang–Rhys factor is 12. That makes the band 0.15 eV wide at half its height in the cold, and 0.26 eV at 300 K. The two states' parabolas cross 2.5 eV up, which is the classical barrier to capture without light. Any error in DD-RSH-CAM's gap passes into these energies. Stiff modes rule the phonons' mean energy, so the Huang–Rhys factor is a lower bound. This isn't the light of a transition within Mo's own d or f shells, which wasn't calculated. This hybrid's light wasn't checked against measurement.", "At a charge of −4 at least one starting structure didn't settle, or rearranged the whole cell, and is left out. Where Mo has a partly filled d or f shell, its levels are less sure, since its starting structures and spins come from semilocal functionals, and a hybrid too can misplace such a shell.", "The functionals r²SCAN+rVV10, HSE06 and DD-RSH-CAM agree that this defect can turn positive (a donor level), and that it is stable at a charge of +3, +2, +1 and 0. A level counts here however deep it is, and needn't dope the crystal. Of the levels that can be compared, (+3/+2) differs most: r²SCAN+rVV10, HSE06 and DD-RSH-CAM put it 6%, 7% and 15% of the way up their gaps, and differ by 9% of the gap. These results aren't independent: each hybrid starts from r²SCAN+rVV10's structures and spins and tries no other charge, and r²SCAN+rVV10 takes HSE06's band edges.", "Across a series of dopants between the atoms in this crystal, r²SCAN+rVV10 and HSE06 mostly agree on the trend of the levels that both give as values. Among 5 dopants, 12 pairs of those levels have the same charges and lie at least 5% of the gap apart in some functional, and both put 11 of these pairs in the same order. That leaves out any level that one of them doesn't settle, on which they may agree less. DD-RSH-CAM has too few of those levels to be compared."]}, "run_times": {"this_property": ["Our DFT code, r²SCAN DFPT permittivity and Born charges with their ground state (2 atoms, 7×7×7 k-mesh, further k-points of its own for the field's response): 11 s on 4 vCPUs (AMD EPYC).", "Our DFT code, RPA@r²SCAN dielectric matrix at one q-point with its ground state (2 atoms, 2×2×2 k-mesh, 505 empty bands, 150 eV screening cutoff): 3 s on 4 vCPUs (AMD EPYC).", "Our DFT code, DD-RSH-CAM single point (2 atoms, 6×6×6 k-mesh): 6 s on 16 vCPUs (AMD EPYC).", "Our DFT code, DD-RSH-CAM's screened stand-in single point with band energies (2 atoms, 6×6×6 k-mesh, bands at 3 k-points): 15 s on 16 vCPUs (AMD EPYC).", "Our DFT code, r²SCAN single point, 2 runs (2 atoms): 4 s (6×6×6 k-mesh) and 5 s (9×9×9 k-mesh) on 4 vCPUs (AMD EPYC).", "Our DFT code, r²SCAN single point with band energies, 3 runs (2 atoms): from 3 s (6×6×6 k-mesh, bands at 9 k-points) to 4 s (6×6×6 k-mesh, bands at 45 k-points) on 4 vCPUs (AMD EPYC), summing to 10 s.", "Our DFT code, HSE06 single point with band energies (2 atoms, 6×6×6 k-mesh, bands at 3 k-points): 14 s on 16 vCPUs (AMD EPYC).", "Our DFT code, r²SCAN DFPT Γ-point phonons, permittivity and Born charges with their ground state (2 atoms, 7×7×7 k-mesh, further k-points of its own for the field's response): 13 s on 4 vCPUs (AMD EPYC).", "pydefect, finite-size charge corrections, 57 runs: 1 to 4 s each on 4 vCPUs, summing to 2.1 min.", "Its runs, timed or not, include those on the perfect crystal, and the semilocal search for the defect's structures."]}}